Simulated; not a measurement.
{"material": "amorphous Fe₈₀B₁₃Si₇", "nominal_atomic_percent": {"B": 13.0, "Fe": 80.0, "Si": 7.0}, "how_its_cells_were_made": "The learned potential PET-OMat-S 1.0 cooled 4 melts of about 100 atoms (starting temperature 2500 to 2700 K) at 69 to 74 K/ps, with its pressure corrected to DFT's, to 45% of their starting temperature, and then to 300 K in a few ps. VASP, in r²SCAN at one k-point, with collinear spin from a ferromagnetic start, then relaxed each glass's atoms and volume at 0 K. So fast a quench leaves more disorder than a real glass has, and the composition may really crystallise or unmix.", "cell": "Number 4 of 4. One cell's values scatter about the glass's.", "atoms_in_the_cell": {"B": 12, "Fe": 78, "Si": 7}, "structure": {"method": "A learned potential's quench, relaxed in r²SCAN by VASP.", "cubic_cell_side_angstrom": 10.256, "positions_angstrom": {"B": [[0.26, 5.99, 6.16], [8.19, 1.01, 1.38], [5.19, 3.48, 2.4], [6.81, 5.65, 4.51], [7.33, 9.12, 4.22], [9.79, 4.1, 3.69], [4.87, 8.76, 7.58], [5.1, 3.19, 6.36], [1.76, 7.88, 3.59], [4.04, 3.31, 9.35], [8.05, 4.01, 8.43], [3.87, 4.0, 3.39]], "Fe": [[8.78, 5.45, 5.03], [5.83, 9.36, 5.8], [4.95, 9.46, 1.57], [9.51, 4.25, 7.0], [5.71, 0.41, 7.83], [3.62, 9.37, 4.16], [8.01, 1.0, 3.6], [0.36, 1.98, 3.99], [3.28, 3.48, 5.34], [9.25, 5.3, 9.75], [2.18, 9.12, 1.96], [5.71, 7.78, 3.79], [8.14, 1.94, 7.88], [1.35, 1.74, 1.76], [7.31, 7.42, 5.59], [5.69, 2.96, 4.28], [1.47, 0.86, 8.01], [2.25, 2.17, 9.72], [1.67, 7.81, 5.68], [5.5, 5.47, 2.99], [6.05, 3.03, 8.39], [0.69, 7.14, 0.12], [3.18, 9.7, 6.65], [9.9, 0.21, 2.29], [3.09, 7.79, 0.16], [3.49, 9.93, 9.04], [7.92, 6.93, 3.06], [3.03, 5.89, 4.07], [1.7, 3.98, 3.0], [9.4, 8.73, 4.33], [9.6, 7.85, 6.54], [3.79, 1.99, 7.67], [7.74, 2.98, 0.08], [10.14, 1.92, 6.57], [10.12, 8.05, 2.19], [7.39, 9.27, 2.07], [9.65, 5.44, 2.05], [0.92, 4.09, 0.71], [9.46, 10.14, 8.18], [4.49, 1.19, 5.52], [2.41, 5.65, 6.44], [0.78, 6.09, 8.15], [3.34, 1.7, 3.35], [8.59, 2.88, 5.05], [2.09, 1.46, 5.64], [4.37, 4.67, 7.66], [6.79, 5.47, 9.22], [5.51, 4.09, 0.47], [8.18, 7.29, 0.57], [8.27, 6.2, 7.56], [10.16, 3.21, 8.92], [3.66, 5.33, 1.47], [7.56, 4.04, 3.21], [1.28, 9.89, 4.01], [9.05, 9.42, 0.25], [0.49, 6.28, 4.11], [7.37, 8.75, 7.9], [1.32, 8.61, 8.18], [3.35, 7.36, 8.02], [1.19, 9.92, 0.0], [1.83, 3.41, 7.52], [5.56, 8.51, 9.59], [4.97, 5.22, 5.36], [9.73, 1.41, 10.2], [0.86, 4.07, 5.31], [6.27, 1.79, 1.83], [5.75, 6.77, 7.47], [9.35, 2.8, 2.06], [4.98, 1.53, 9.99], [4.21, 7.52, 5.78], [1.72, 6.43, 2.0], [7.11, 0.46, 9.91], [5.83, 7.04, 1.2], [2.59, 4.89, 9.41], [8.23, 10.2, 5.9], [6.97, 4.4, 6.48], [5.75, 0.27, 3.68], [3.48, 3.01, 1.26]], "Si": [[9.38, 7.78, 8.85], [7.44, 5.21, 1.23], [3.83, 7.49, 2.47], [3.26, 0.67, 1.02], [0.53, 9.88, 6.2], [6.7, 1.75, 6.03], [4.62, 6.15, 9.61]]}}, "density": {"method": "The volume that VASP's r²SCAN gave after the learned potential's quench.", "known_error": "Against 31 measured amorphous metals it was 3% high on average, and its root-mean-square error in a change was 9%.", "g_per_cm3": 7.21}}